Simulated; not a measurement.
{"formula": "V2CrGe", "space_group": "P4_2/mmc", "property": "magnetocrystalline anisotropy and orbital moments", "method": {"name": "r²SCAN with spin–orbit coupling, in the projected form, by second variation, summed by tetrahedra", "program": "dft", "known_error": "On 20 ferromagnetic metals in our tests, given their measured structures and orders, it had the measured easy direction for 16 and the anisotropy constant within a factor of two for 10, but another order can reverse its sign. r²SCAN has no unique form for spins that can tilt. On 60 random magnets with small cells, in the DFT code but with smearing, older PAW data and coarser k-meshes, the spin–orbit part in its multicollinear form, which we trust less, differed from the projected form's by a median of 21%, and had the other sign for 6. In the projected form, second variation came within 10% of self-consistent runs for 56 of the 58 of those that had both."}, "notes": ["The anisotropy is for 0 K, and includes the dipolar energy. We haven't tested the orbital moments against measurements.", "The remaining notes are on the crystal's structure and ground state.", "r²SCAN puts the magnetic metals Cr, Fe and Co too low in energy beside many of their compounds, so one that has been made can seem unstable, most of all where that element is among its competing phases.", "r²SCAN can give a metal moments that are too large, or that the real one lacks, and can choose the wrong order."], "values": {"anisotropy_constant_MJ_per_m3": 0.057, "anisotropy_energy_meV_per_magnetic_atom": 0.019, "easy_axis": "c", "direction_is_clear_of_the_k_point_error": true, "orbital_moments_μB": {"spins along c": {"Cr": -0.006}, "spins along a": {"Cr": -0.008}}}, "structure": {"cell": {"a": 4.698, "c": 4.699}, "sites": [["V", "4j", 0.247, 0, 0], ["Cr", "2f", 0.5, 0.5, 0.25], ["Ge", "2c", 0, 0.5, 0]], "relaxed_in": "r²SCAN", "starting_structure": "a calculated one from the Open Quantum Materials Database"}, "ground_state": {"method": "r²SCAN", "program": "dft", "energy_above_hull_meV_per_atom": 19, "magnetic_order": "antiferromagnetic"}, "notes_on_the_results": {"notes": ["In the calculated order, spins are opposed in all of the Cr–Cr pairs at 2.35 Å. The real crystal's pattern can be another.", "Spin–orbit coupling is added to the collinear state by second variation. In r²SCAN the spin moments within atomic spheres are Cr ±1.84 μB.", "The easy axis is c. Spins at right angles to it, along a, cost 0.0186 meV per magnetic atom more, so K = 0.057 MJ/m³, to within about 0.002 from the k-points and how they are summed.", "In meV per magnetic atom, the energy along a less that along c is made of +0.061 from spin–orbit coupling in second variation with smearing, −0.002 from removing the smearing and −0.041 from the dipolar fields between the atoms (without a sample's shape). Half the change in each element's spin–orbit energy is V +0.004, Cr +0.055, Ge +0.003. That splits what two elements cause together equally between them, and would add up to the first part if second order were exact.", "Orbital moments are means over a site's atoms, projected on orthogonalised (Löwdin) atomic orbitals, in second variation, and positive where parallel to the atom's spin.", "The dipolar part is summed over the spin density of the run without spin–orbit coupling. It leaves out each atom's field on itself, taking an atom to be all the points that lie nearest to it. With touching spheres as the atoms, it would be −0.044 meV per magnetic atom, in place of −0.041.", "In its projected form, r²SCAN sees the spin density only along the direction that is being tested, so a tilt of the spins away from that direction has no exchange field.", "The finest k-mesh has 2,000 points. The directions' energies are summed on it by tetrahedra, which have no smearing but converge more slowly with the k-mesh. The density, the spin and orbital moments and the elements' shares have a Gaussian smearing of 0.1 eV. The PAW data and the cutoff, of 528 eV, are the defaults of the DFT code."]}, "run_times": {"this_property": ["r²SCAN single point (16 atoms, 250 k-points, spin-polarised): 51 s on 8 vCPUs (Intel Xeon).", "NumPy and SciPy, dipolar sum over the spin density: 9 s on 8 vCPUs (Intel Xeon).", "r²SCAN single point with force-theorem magnetic anisotropy, continued from the converged state (16 atoms, 250 k-points, 2,000-point k-mesh for the non-self-consistent bands, spin-polarised): 5.7 min on 8 vCPUs (Intel Xeon).", "Together these used 53 vCPU-minutes."]}}